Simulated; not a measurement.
{"formula": "MnPt6Au", "space_group": "P4/mmm", "property": "magnetocrystalline anisotropy and orbital moments", "method": {"name": "r²SCAN with spin–orbit coupling, in the projected form, by second variation, summed by tetrahedra", "program": "dft", "known_error": "On 20 ferromagnetic metals in our tests, given their measured structures and orders, it had the measured easy direction for 16 and the anisotropy constant within a factor of two for 10, but another order can reverse its sign. r²SCAN has no unique form for spins that can tilt. On 60 random magnets with small cells, in the DFT code but with smearing, older PAW data and coarser k-meshes, the spin–orbit part in its multicollinear form, which we trust less, differed from the projected form's by a median of 21%, and had the other sign for 6. In the projected form, second variation came within 10% of self-consistent runs for 56 of the 58 of those that had both."}, "notes": ["With so heavy an element, second variation can be a third off a self-consistent result.", "The anisotropy is for 0 K, and includes the dipolar energy. We haven't tested the orbital moments against measurements.", "An element's sites are numbered as they come in the structure.", "The remaining notes are on the crystal's structure and ground state.", "r²SCAN can give a metal moments that are too large, or that the real one lacks, and can choose the wrong order."], "values": {"anisotropy_constant_MJ_per_m3": -0.91, "anisotropy_energy_meV_per_magnetic_atom": -0.7, "easy_plane_at_right_angles_to": "c", "direction_is_clear_of_the_k_point_error": true, "orbital_moments_μB": {"spins along c": {"Mn": 0.033, "Pt1": 0.04, "Pt3": 0.023}, "spins along a": {"Mn": 0.033, "Pt1": 0.042, "Pt3": 0.025}}}, "structure": {"cell": {"a": 3.934, "c": 7.948}, "sites": [["Mn", "1a", 0, 0, 0], ["Pt", "1c", 0.5, 0.5, 0], ["Pt", "1d", 0.5, 0.5, 0.5], ["Pt", "4i", 0, 0.5, 0.2414], ["Au", "1b", 0, 0, 0.5]], "relaxed_in": "r²SCAN", "starting_structure": "a calculated one from the Alexandria database"}, "ground_state": {"method": "r²SCAN", "program": "dft", "energy_above_hull_meV_per_atom": 30, "magnetic_order": "antiferromagnetic"}, "notes_on_the_results": {"notes": ["In the calculated order, spins are parallel out to 7.87 Å, and opposed in all of the Mn–Mn pairs at 7.95 Å and in none at 8.80 Å. The real crystal's pattern can be another.", "Spin–orbit coupling is added to the collinear state by second variation. In r²SCAN the spin moments within atomic spheres are Mn ±4.05, Pt1 ±0.31, Pt3 ±0.18 μB. The magnetic atoms are taken to be those of Mn.", "The spins lie in the plane at right angles to c. Along c they cost 0.70 meV per magnetic atom more, so K = −0.91 MJ/m³, to within about 0.13 from the k-points and how they are summed.", "In meV per magnetic atom, the energy along a less that along c is made of −0.43 from spin–orbit coupling in second variation with smearing, −0.13 from removing the smearing and −0.13 from the dipolar fields between the atoms (without a sample's shape). Half the change in each element's spin–orbit energy is Mn −0.09, Pt −0.84, Au +0.40. That splits what two elements cause together equally between them, and would add up to the first part if second order were exact.", "Orbital moments are means over a site's atoms, projected on orthogonalised (Löwdin) atomic orbitals, in second variation, and positive where parallel to the atom's spin.", "The dipolar part is summed over the spin density of the run without spin–orbit coupling. It leaves out each atom's field on itself, taking an atom to be all the points that lie nearest to it. With touching spheres as the atoms, it would be −0.14 meV per magnetic atom, in place of −0.13.", "In its projected form, r²SCAN sees the spin density only along the direction that is being tested, so a tilt of the spins away from that direction has no exchange field.", "The finest k-mesh has 5,400 points. The directions' energies are summed on it by tetrahedra, which have no smearing but converge more slowly with the k-mesh. The density, the spin and orbital moments and the elements' shares have a Gaussian smearing of 0.1 eV. The PAW data and the cutoff, of 627 eV, are the defaults of the DFT code."]}, "run_times": {"this_property": ["r²SCAN single point (16 atoms, 200 k-points, spin-polarised): 40 s on 8 vCPUs (Intel Xeon).", "NumPy and SciPy, dipolar sum over the spin density: 9 s on 8 vCPUs (Intel Xeon).", "r²SCAN single point with force-theorem magnetic anisotropy, continued from the converged state, 2 runs (16 atoms, 200 k-points, spin-polarised): 6.2 min (1,600-point k-mesh for the non-self-consistent bands) and 14 min (5,400-point k-mesh for the non-self-consistent bands) on 8 vCPUs (Intel Xeon).", "Together these used 2.8 vCPU-hours."]}}